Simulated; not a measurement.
{"formula": "Pb2ScTaO6", "space_group": "Fm-3m", "property": "surface energy and band edges", "of": {"face": "(1 1 0)", "termination": "half a plane of O, with Pb2ScTaO2 at 1.40 Å beneath it as cut"}, "method": {"name": "r²SCAN on a slab, with HSE06 for the band edges that are marked so", "program": "dft", "known_error": "In our tests on ten faces, ionisation energies were on average 0.4 eV off in HSE06 and 0.8 in r²SCAN, and up to 1.1 and 1.7 too low (MgO), and seven faces' affinities 0.3 and 0.4 eV off on average, and up to 0.9 and 1.2; the surface energy is untested."}, "notes": ["The band edges are the crystal's own, and leave out the face's states in the gap.", "The cut leaves half of one plane on each side, and a face that ends in a whole plane can have very different values.", "The cut breaks 25.7 Pb–O (2.88 Å) and 8.6 Sc–O (2.08 Å) bonds per nm², for the two new faces together.", "The slab is bare and stoichiometric. A learned potential (PET-OMat) chose its cut and starting positions, from which r²SCAN relaxed it, with its middle held. A reconstruction may have been missed.", "The remaining notes are on the crystal's structure and ground state.", "A real form can lie above another if it is made at high pressure or temperature. DFT can also misrank two forms, as r²SCAN puts rutile above anatase, and hcp Co above bcc.", "In a wide-gap oxide of Ti, V, Nb, Ta, Mo or W, the gap in r²SCAN is typically 0 to 15% below the measured edge of absorption, by our tests.", "With spin–orbit coupling a gap in r²SCAN is usually too narrow, so it needn't be nearer the real one than the gap without."], "caution": "Some of these results are doubtful; see the notes after them.", "values": {"surface_energy_J_per_m2": null, "ionisation_energy_eV": 6.11, "electron_affinity_eV": 3.04, "ionisation_energy_hse06_eV": 6.53, "electron_affinity_hse06_eV": 2.88, "gap_at_face_eV": 2.72, "empty_surface_states_below_conduction_bottom_eV": 0.35, "tensile_surface_stress_averaged_over_directions_N_per_m": 0.8, "outer_atoms_move_out_from_slab_middle_A": {"O": -0.13}}, "structure": {"cell": {"a": 8.132}, "sites": [["Pb", "8c", 0.25, 0.25, 0.25], ["Sc", "4a", 0, 0, 0], ["Ta", "4b", 0.5, 0.5, 0.5], ["O", "24e", 0.2563, 0, 0]], "relaxed_in": "r²SCAN", "starting_structure": "a calculated one from the Materials Project", "slab": {"atoms": 60, "thickness_A": 17.3, "surface_cell": {"a": 5.75, "b": 8.13, "gamma": 90.0}}}, "ground_state": {"method": "r²SCAN", "program": "dft", "energy_above_hull_meV_per_atom": 37, "magnetic_order": "none"}, "notes_on_the_results": {"notes": ["Relaxed in a learned potential, the crystal would itself distort in this face's cell. That may have lowered the surface energy by up to 0.13 J/m², so it isn't given as a value. The slab's free planes may have distorted too, so its other values are less sure.", "The values leave out spin–orbit coupling, which takes the crystal's gap from 3.07 to 2.66 eV, and can move both band edges.", "The remaining notes are on the crystal's structure and ground state.", "Another structure of this formula, one from our own calculations in space group R3, lies 25 meV per atom below the crystal."]}, "run_times": {"this_property": ["The learned potential PET-OMat, first guess at the structure, which DFT may not use (10 atoms): 9 s on 4 vCPUs (AMD EPYC).", "The learned potential PET-OMat, screening and relaxations of candidate slabs, 4 runs (at most 128 atoms): from 2.7 min (1 face) to 7.7 min (8 faces) on 16 vCPUs (AMD EPYC), summing to 18 min.", "r²SCAN relaxation in a fixed cell (40 atoms, 6 k-points, cell with vacuum, 7 steps): 65 s on 4 vCPUs (Intel Xeon 6975P-C).", "r²SCAN single point, 2 runs: 6 s (10 atoms, 108 k-points) and 41 s (40 atoms, 12 k-points, cell with vacuum) on 4 vCPUs.", "r²SCAN relaxation in a fixed cell, 5 runs (cell with vacuum): from 28 s (60 atoms, 6 k-points, 9 steps) to 2.5 min (160 atoms, 4 k-points, 11 steps) on 16 vCPUs (AMD EPYC), summing to 5.8 min.", "r²SCAN single point, 5 runs (cell with vacuum): from 19 s (60 atoms, 12 k-points) to 73 s (160 atoms, 6 k-points) on 16 vCPUs (AMD EPYC), summing to 3.4 min.", "r²SCAN single point, 3 runs: from 18 s (20 atoms, 72 k-points) to 23 s (40 atoms, 6 k-points, cell with vacuum) on 4 vCPUs (AMD EPYC), summing to 59 s.", "r²SCAN single point with band energies, 3 runs (cell with vacuum): from 40 s (60 atoms, 12 k-points, bands at 22 k-points) to 4.0 min (160 atoms, 6 k-points, bands at 14 k-points) on 16 vCPUs (AMD EPYC), summing to 5.8 min.", "r²SCAN single point with band energies (10 atoms, 4×4×4 k-mesh, bands at 1 k-point): 5 s on 4 vCPUs (AMD EPYC).", "HSE06 single point (10 atoms, 4×4×4 k-mesh): 10 s on 16 vCPUs (Intel Xeon).", "HSE06 single point (40 atoms, 6 k-points, cell with vacuum): 41 s on 16 vCPUs (AMD EPYC).", "Together these used 9.2 vCPU-hours.", "These runs were for 3 cuts of its faces together."]}}